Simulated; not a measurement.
{"formula": "Cs3NaPt2(CN)8·3H2O", "space_group": "C2/c", "property": "relaxed structure and formation energy", "method": {"name": "r²SCAN+rVV10", "program": "dft", "known_error": "On molecular and organic crystals with hydrogen in our tests, none with a Hubbard U, it put 14 formation energies 0.1 eV per atom below their measured enthalpies, and made volumes 5% too small, on average. Its competing phases and elements may have used any of our builds. Put on one zero, their energies agreed within 0.13 meV per atom in nine of ten, but about one magnetic run in fifty ended in another state."}, "notes": ["The values with spin–orbit coupling rest on a further run, with no atom moved. All the others leave it out.", "The hull is built from a list of measured and predicted phases of these elements, in the same method. Most of those were relaxed by a learned potential and then loosely by DFT, which in a few left the potential's cell as it was.", "In our tests the cohesive energies of 22 transition metals missed by 0.4 eV per atom on average, and a compound carries its elements' errors in proportion.", "A label such as Cs1 counts that element's sites, in the structure's order.", "Our list of phases has no other structure of this formula, so none was compared.", "In our tests on compounds of Rh, Ir, Pd, Pt or Au with oxygen or a halogen, the gap in r²SCAN+rVV10 was typically 30 to 50% narrower than HSE06's, which may itself be too wide.", "With spin–orbit coupling a gap in r²SCAN+rVV10 is usually too narrow, so it needn't be nearer the real one than the gap without."], "caution": "Some of these results are doubtful; see the notes after them.", "values": {"formation_energy_eV_per_atom": -0.504, "energy_above_hull_meV_per_atom": 98, "cohesive_energy_eV_per_atom": 4.97, "band_gap_eV": 2.33, "gap_is_direct": true, "least_direct_gap_eV": 2.33, "density_g_per_cm3": 3.68, "volume_Å3_per_atom": 15.65, "magnetic_order": "none", "formation_energy_with_spin_orbit_eV_per_atom": -0.501, "band_gap_with_spin_orbit_eV": 2.17, "least_direct_gap_with_spin_orbit_eV": 2.17, "dimensions_of_bonding": 3, "is_polar": false, "nearest_neighbours_Å": {"O–H": 0.97, "C–N": 1.16, "Pt–C": 1.97, "Na–O": 2.32, "Cs–O": 2.98, "Cs–N": 3.13}, "neighbours": {"Cs1": "1 O at 2.98 Å and 8 N (2 at 3.45, 4 at 3.48 and 2 at 3.54 Å) [3 more O at 3.99 to 4.01 Å]", "Cs2": "8 N at 3.13 to 3.79 Å, 3 O (1 at 3.32, 1 at 3.69 and 1 at 3.71 Å) and 3 C (1 at 3.54, 1 at 3.60 and 1 at 3.65 Å) [1 more C at 3.86 Å]", "Na": "2 O at 2.32 Å and 4 N (2 at 2.49 and 2 at 2.53 Å) [NaO₂N₄ octahedron, angles 84 to 96°]", "Pt": "4 C (1 at 1.97 and 3 at 1.98 Å) [PtC₄ square]", "C1 and C4": "1 N at 1.16 Å and 1 Pt at 1.97 to 1.98 Å (N–C–Pt 178 to 179°)", "C2 and C3": "1 N at 1.16 Å, 1 Pt at 1.98 Å (N–C–Pt 175 to 178°) and 1 Cs at 3.54 to 3.60 Å", "O1": "2 H at 0.97 Å (106° apart) and 3 Cs (1 at 2.98 and 2 at 3.71 Å)", "O2": "2 H at 0.97 and 0.98 Å (105° apart), 1 Na at 2.32 Å and 2 Cs at 3.32 and 3.69 Å", "N1 and N2": "1 C at 1.16 Å, 1 Na at 2.49 to 2.53 Å and 3 Cs at 3.18 to 3.79 Å", "N3 and N4": "1 C at 1.16 Å and 3 Cs at 3.13 to 3.53 Å", "H1": "1 O at 0.97 Å, facing 1 N at 2.47 Å (O–H···N 152°)", "H2": "1 O at 0.98 Å, facing 1 N at 1.86 Å (O–H···N 177°)", "H3": "1 O at 0.97 Å, facing 1 N at 2.09 Å (O–H···N 161°)"}, "shortest_distances_of_other_pairs_Å": {"Pt–Pt": 3.53}, "lowest_mixture_of_other_formulas": [{"formula": "CsCN3H4", "space_group": "Pnma", "share_of_atoms": 0.29, "formation_energy_eV_per_atom": -0.413, "structure_is_from": "the Materials Project"}, {"formula": "CsCON", "space_group": "R3c", "share_of_atoms": 0.258, "formation_energy_eV_per_atom": -1.146, "structure_is_from": "our own calculations"}, {"formula": "C3H6N6", "space_group": "P2_1/c", "share_of_atoms": 0.161, "formation_energy_eV_per_atom": -0.23}, {"formula": "NaCON", "space_group": "R-3c", "share_of_atoms": 0.129, "formation_energy_eV_per_atom": -1.156, "structure_is_from": "our own calculations"}, {"formula": "C", "share_of_atoms": 0.097}, {"formula": "Pt", "share_of_atoms": 0.065}], "energy_above_that_mixture_meV_per_atom": 98}, "structure": {"cell": {"a": 17.397, "b": 6.99, "c": 18.158, "beta": 118.52}, "sites": [["Cs", "4e", 0, 0.0769, 0.25], ["Cs", "8f", 0.1208, 0.4845, 0.4825], ["Na", "4a", 0, 0, 0], ["Pt", "8f", 0.2421, 0.232, 0.7572], ["C", "8f", 0.1177, 0.2329, 0.6704], ["C", "8f", 0.1333, 0.2641, 0.1569], ["C", "8f", 0.2022, 0.2204, 0.8426], ["C", "8f", 0.2219, 0.2712, 0.3305], ["O", "4e", 0, 0.5038, 0.25], ["O", "8f", 0.1324, 0.0112, 0.4981], ["N", "8f", 0.044, 0.2329, 0.6205], ["N", "8f", 0.0595, 0.2587, 0.1075], ["N", "8f", 0.1748, 0.2018, 0.8893], ["N", "8f", 0.2026, 0.2769, 0.3836], ["H", "8f", 0.0311, 0.4131, 0.7308], ["H", "8f", 0.1455, 0.0589, 0.9588], ["H", "8f", 0.189, 0.0518, 0.5421]], "relaxed_in": "r²SCAN+rVV10", "before_relaxation": {"source": "a calculated one from the Materials Cloud three-dimensional crystals database, as copied in the data set Massive Atomic Diversity", "space_group": "C2/c", "cell": {"a": 17.442, "b": 7.087, "c": 18.271, "beta": 118.32}, "sites": [["Cs", "4e", 0, 0.1023, 0.25], ["Cs", "8f", 0.1194, 0.4874, 0.4737], ["Na", "4a", 0, 0, 0], ["Pt", "8f", 0.2407, 0.218, 0.7612], ["C", "8f", 0.1167, 0.2219, 0.6782], ["C", "8f", 0.1357, 0.2771, 0.1542], ["C", "8f", 0.203, 0.2025, 0.8469], ["C", "8f", 0.2272, 0.2844, 0.3281], ["O", "4e", 0, 0.5208, 0.25], ["O", "8f", 0.1288, 0.0342, 0.4923], ["N", "8f", 0.0419, 0.2258, 0.6312], ["N", "8f", 0.0624, 0.27, 0.1034], ["N", "8f", 0.1764, 0.1818, 0.8944], ["N", "8f", 0.2119, 0.2926, 0.384], ["H", "8f", 0.0252, 0.3957, 0.7243], ["H", "8f", 0.1441, 0.0459, 0.9563], ["H", "8f", 0.1854, 0.0749, 0.5378]]}}, "measured": ["Measured at 290 K: a = 17.409 Å, b = 7.219 Å, c = 18.496 Å and β = 118.46° (Weber et al., Acta Crystallographica E, 2010; COD 2228060). The relaxed volume is 5.1% smaller. In the measured cell, the relaxed fractional coordinates put every atom but H within 0.16 Å of its measured place, and every H within 0.71 Å. A measured place of H is often rough, above all where it was found with X-rays, which hardly see H and put it too near the atom that it is bonded to. One C atom's nearest N in the measured crystal lies at 1.13 Å, and in the relaxed one those two lie 1.16 Å apart. Either the calculation or the measurement may be at fault, since published coordinates are often much less sure than the cell."], "notes_on_the_results": {"notes": ["DFT reaches this structure both by itself and after a learned potential has taken the relaxation's first steps. No distortion of lower symmetry was looked for, except any that an order of spins or orbitals brings, so the crystal may be unstable against one.", "The formation energy is relative to bcc Cs, bcc Na, fcc Pt, graphite, O₂ molecules, N₂ molecules and H₂ molecules.", "No moments survive from a start with parallel spins.", "The band gap is direct, at the zone-boundary point k = (1, 0, 0). Here k is in the reciprocal axes of the conventional cell.", "Its band edges weren't searched for again with spin–orbit coupling, so its gap with that may be too wide."]}, "run_times": {"relaxation_and_ground_state": ["The learned potential PET-MAD, first guess at the structure, which DFT may not use (62 atoms): 22 s on 4 vCPUs (AMD EPYC).", "r²SCAN+rVV10 single point, 4 runs (62 atoms): from 13 s (9 k-points) to 37 s (15 k-points, spin-polarised) on 16 vCPUs (Intel Xeon), summing to 1.8 min.", "r²SCAN+rVV10 relaxation, 2 runs (62 atoms): 20 s (9 k-points, 5 steps) and 34 s (15 k-points, 7 steps) on 16 vCPUs (Intel Xeon).", "r²SCAN+rVV10 single point with band energies, 2 runs (62 atoms, 15 k-points): 16 s (bands at 5 k-points) and 57 s (bands at 40 k-points) on 16 vCPUs (Intel Xeon).", "r²SCAN+rVV10+SOC single point with band energies (62 atoms, 9 k-points, bands at 9 k-points): 47 s on 16 vCPUs (Intel Xeon).", "Together these used 76 vCPU-minutes."]}}